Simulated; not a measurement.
{"formula": "K3Ce2YSe6", "space_group": "C2/m", "property": "band gap", "method": {"name": "HSE06, without phonons or spin–orbit coupling", "program": "dft", "known_error": "We have no test on such magnets, and in our tests on 44 magnetic insulators of 3d metals HSE06 missed the measured gap by 0.7 eV on average."}, "notes": ["Coordinates of k are in the reciprocal axes of the conventional cell.", "The remaining notes are on the crystal's structure and ground state.", "r²SCAN leaves the 4f electron of trivalent Ce at the Fermi level, which can make an insulator a metal. A partly filled 4f shell has several states in r²SCAN, and a calculation can end in one that is up to 0.1 eV per atom above the lowest.", "r²SCAN+rVV10 can choose the wrong magnetic order, or give one to a crystal that really has none."], "caution": "The crystal's structure or ground state is in some doubt; see the notes after the results.", "values": {"band_gap_eV": 2.94, "gap_type": "indirect", "valence_top_at": "Γ", "conduction_bottom_at": "zone-boundary point k = (0, 1, 0)", "least_direct_gap_eV": 3.19, "least_direct_gap_at": "zone-boundary point k = (0, 1, 0)"}, "structure": {"cell": {"a": 7.455, "b": 12.913, "c": 7.945, "beta": 108.25}, "sites": [["K", "2a", 0, 0, 0], ["K", "4g", 0, 0.3316, 0], ["Ce", "4h", 0, 0.1664, 0.5], ["Y", "2d", 0, 0.5, 0.5], ["Se", "4i", 0.2467, 0, 0.7122], ["Se", "8j", 0.2327, 0.3378, 0.7117]], "relaxed_in": "r²SCAN+rVV10", "starting_structure": "a calculated one from the Alexandria database"}, "ground_state": {"method": "r²SCAN+rVV10", "program": "dft", "energy_above_hull_meV_per_atom": 4, "band_gap_eV": 1.02, "magnetic_order": "antiferromagnetic", "kind_of_order_is_decided_in_this_method": false}, "notes_on_the_results": {"notes": ["The remaining notes are on the crystal's structure and ground state.", "The magnetic order is undecided, since the lowest states are too close to rank with confidence.", "The gap depends on the order: in r²SCAN+rVV10 and on the same k-points, another state, with a net moment of 2.0 μB per formula unit, has a gap that is 0.09 eV narrower."]}, "run_times": {"this_property": ["HSE06 single point with band energies (12 atoms, 3×3×3 k-mesh, bands at 6 k-points, spin-polarised): 8.8 min on 16 vCPUs (Intel Xeon)."]}}